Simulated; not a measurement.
{"formula": "Mn", "space_group": "C2/m", "property": "magnetic moments under pressure", "method": {"name": "r²SCAN, from cells of slightly less and more volume with the shape and atoms relaxed, at 0 K", "program": "dft", "known_error": "In our tests of r²SCAN on three strongly magnetic metals, the net moment's fall with pressure was within 12% of the measured one in two of them, but three times too small in YFe₂, and in 29 crystals whose d ln m/d ln V was 1 or more, another meta-GGA found no magnetic order in half, and typically differed by a factor of two in the rest."}, "notes": ["The remaining notes are on the crystal's structure and ground state.", "r²SCAN can give a metal moments that are too large, or that the real one lacks, and can choose the wrong order.", "r²SCAN's large moments on Mn made several metals' volumes over 5% too large in our tests."], "caution": "Some of these results are doubtful; see the notes after them.", "values": {"log_moment_slope_with_log_volume": null, "hydrostatic_bulk_modulus_GPa": null}, "structure": {"cell": {"a": 4.599, "b": 2.877, "c": 6.891, "beta": 104.79}, "sites": [["Mn", "2a", 0, 0, 0], ["Mn", "4i", 0.2631, 0, 0.6663]], "relaxed_in": "r²SCAN", "starting_structure": "a calculated one from the Alexandria database"}, "ground_state": {"method": "r²SCAN", "program": "dft", "energy_above_hull_meV_per_atom": 8, "magnetic_order": "antiferromagnetic"}, "notes_on_the_results": {"notes": ["Under pressure the cell's shape doesn't follow smoothly, so the numbers that follow may be far off, and don't count as results. With 2% less and more volume (steps of 0.02 in ln V), and the shape and atoms relaxed, in the same magnetic order, the pressure changes by +11.02 and +4.02 GPa, which is a bulk modulus of 175 GPa. Each 1% of volume changes a by −1.40%, b by 2.35% and c by 0.59%, and the angles too. The integral of the spin density's size, which is 3.99 μB per atom, changes by −1.21% when squeezed and by +1.58% when stretched, so d ln m/d ln V is 0.70.", "Its elastic constants didn't settle whether the structure is mechanically stable, and these results are for it with its symmetry kept.", "The remaining notes are on the crystal's structure and ground state.", "The crystal's relaxation began in space group R-3m with 3 atoms in the primitive cell, and didn't keep that symmetry.", "Another structure of this formula, in space group Im-3m, lies 8 meV per atom below the crystal."]}, "run_times": {"this_property": ["r²SCAN relaxation in a fixed cell, 9 runs (6 atoms, 968 k-points, spin-polarised): from 9 s (3 steps) to 30 s (2 steps) on 16 vCPUs, summing to 3.3 min."]}}